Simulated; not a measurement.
{"formula": "Pd3Au2Ge", "space_group": "Cmmm", "property": "Bader charges", "method": {"name": "r²SCAN, with Bader's analysis of the density", "program": "our DFT code", "known_error": "In our tests on over 100 crystals, our DFT code's and VASP's mean charges of an element differed by 0.01 e in the median, and by about 0.3 e at most, in perchlorates, where our DFT code's match a calculation with all the electrons."}, "notes": ["A Bader charge is not an oxidation state: in a salt it's usually smaller, and in an alloy it also counts how the atoms share the space.", "Our own script averages the atoms' charges, and gives any maximum of the density on a bond between two like atoms of a non-metal or metalloid to those atoms.", "Electrons between the atoms, as in an electride, count as an atom's unless the density has a maximum there.", "The values leave out spin–orbit coupling."], "structure": {"cell": {"a": 4.26, "b": 12.827, "c": 6.939}, "sites": [["Pd", "4k", 0, 0, 0.2594], ["Pd", "8n", 0, 0.3231, 0.2836], ["Au", "2b", 0.5, 0, 0], ["Au", "2c", 0.5, 0, 0.5], ["Au", "4i", 0, 0.1667, 0], ["Ge", "4j", 0, 0.1545, 0.5]], "relaxed_in": "r²SCAN", "starting_structure": "a calculated one from the Alexandria database"}, "values": {"mean_charges_e": {"Pd": -0.08, "Au": -0.16, "Ge": 0.55}, "mean_basin_volumes_Å3": {"Pd": 15.3, "Au": 18.0, "Ge": 12.8}}, "ground_state": {"method": "r²SCAN", "program": "our DFT code", "energy_above_hull_meV_per_atom": 80, "magnetic_order": "none"}, "run_times": {"this_property": ["Our DFT code, r²SCAN single point with Bader charges (12 atoms, 480 k-points): 17 s on 16 vCPUs (Intel Xeon)."]}}